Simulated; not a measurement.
{"formula": "Hf4AlP", "space_group": "I422", "property": "relaxed structure and formation energy", "method": {"name": "r²SCAN", "program": "dft", "known_error": "On alloys and other crystals with few anions or none in our tests, it missed measured formation enthalpies by 0.05 eV per atom and volumes by 1.5% on average. Its competing phases and elements may have used any of our builds. Put on one zero, their energies agreed within 0.13 meV per atom in nine of ten, but about one magnetic run in fifty ended in another state."}, "notes": ["A learned potential took the relaxation's first steps, and DFT finished it. No distortion of lower symmetry was looked for, except any that an order of spins or orbitals brings, so the crystal may be unstable against one.", "The values with spin–orbit coupling rest on a further run, with no atom moved. All the others leave it out.", "The hull is built from a list of measured and predicted phases of these elements, in the same method. Most of those were relaxed by a learned potential and then loosely by DFT, which in a few left the potential's cell as it was.", "In our tests the cohesive energies of 22 transition metals missed by 0.4 eV per atom on average, and a compound carries its elements' errors in proportion.", "The states at the Fermi level are averaged over about 0.1 eV.", "The formation energy is relative to hcp Hf, fcc Al and black P (measured enthalpies usually start from red P or else from white P, which lies higher).", "Our list of phases has no other structure of this formula, so none was compared."], "structure": {"cell": {"a": 6.59, "c": 5.182}, "sites": [["Hf", "8j", 0.1551, 0.6551, 0.25], ["Al", "2a", 0, 0, 0], ["P", "2b", 0, 0, 0.5]], "relaxed_in": "r²SCAN", "before_relaxation": {"source": "a calculated one, made by putting other elements into a structure from the Materials Project or the Crystallography Open Database and relaxing it with the learned potential PET-OMat", "space_group": "I422", "cell": {"a": 6.62, "c": 5.195}, "sites": [["Hf", "8j", 0.155, 0.655, 0.25], ["Al", "2a", 0, 0, 0], ["P", "2b", 0, 0, 0.5]]}}, "values": {"formation_energy_eV_per_atom": -0.754, "energy_above_hull_meV_per_atom": 0, "cohesive_energy_eV_per_atom": 6.16, "band_gap_eV": 0.0, "states_at_fermi_level_per_eV_per_atom": 0.34, "unenhanced_sommerfeld_coefficient_mJ_per_K2_per_mol_of_atoms": 0.8, "density_g_per_cm3": 11.39, "volume_Å3_per_atom": 18.75, "magnetic_order": "none", "formation_energy_with_spin_orbit_eV_per_atom": -0.755, "band_gap_with_spin_orbit_eV": 0.0, "states_at_fermi_level_with_spin_orbit_per_eV_per_atom": 0.34, "dimensions_of_bonding": 3, "is_polar": false, "nearest_neighbours_Å": {"Al–P": 2.59, "Hf–Al": 2.81}, "neighbours": {"Hf": "2 Al at 2.81 Å, 2 P at 2.81 Å and 11 Hf at 2.89 to 3.52 Å", "Al": "2 P at 2.59 Å and 8 Hf at 2.81 Å", "P": "2 Al at 2.59 Å and 8 Hf at 2.81 Å"}, "lowest_mixture_of_other_formulas": [{"formula": "Hf3P", "space_group": "P4_2/n", "share_of_atoms": 0.444, "formation_energy_eV_per_atom": -0.86, "structure_is_from": "the Materials Project"}, {"formula": "Hf4Al3", "space_group": "P6/mmm", "share_of_atoms": 0.389, "formation_energy_eV_per_atom": -0.446, "structure_is_from": "the Materials Project"}, {"formula": "Hf2P", "space_group": "Pnnm", "share_of_atoms": 0.167, "formation_energy_eV_per_atom": -1.096, "structure_is_from": "the Materials Project"}], "energy_above_that_mixture_meV_per_atom": -16}, "notes_on_the_results": {"notes": ["No lower state came from starting with parallel spins."]}, "run_times": {"relaxation_and_ground_state": ["The learned potential PET-MAD, first guess at the structure, which DFT may not use (6 atoms): 15 s on 4 vCPUs (AMD EPYC).", "r²SCAN single point, 5 runs (6 atoms): from 10 s (7×7×7 k-mesh, light settings) to 20 s (768 k-points) on 4 vCPUs (AMD EPYC), summing to 69 s.", "r²SCAN relaxation (6 atoms, 7×7×7 k-mesh, 5 steps): 16 s on 4 vCPUs (AMD EPYC).", "r²SCAN relaxation (6 atoms, 768 k-points, 3 steps): 10 s on 16 vCPUs (AMD EPYC).", "r²SCAN single point with band energies (6 atoms, 360 k-points, bands at 216 k-points): 27 s on 4 vCPUs (AMD EPYC).", "r²SCAN single point with density of states (6 atoms, 6×6×6 k-mesh, 12×12×12 k-mesh for the density of states): 19 s on 4 vCPUs (AMD EPYC).", "r²SCAN+SOC single point with density of states (6 atoms, 6×6×6 k-mesh, 12×12×12 k-mesh for the density of states): 22 s on 16 vCPUs (AMD EPYC).", "Together these used 18 vCPU-minutes."]}}